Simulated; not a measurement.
{"formula": "MnSb2H4F16", "space_group": "P-1", "property": "relaxed structure and formation energy", "method": {"name": "r²SCAN+U+rVV10 (U = 1.7 eV on Mn)", "program": "dft", "known_error": "On molecular and organic crystals with hydrogen in our tests, none with a Hubbard U, it put 14 formation energies 0.1 eV per atom below their measured enthalpies, and made volumes 5% too small, on average. Its competing phases and elements may have used any of our builds. Put on one zero, their energies agreed within 0.13 meV per atom in nine of ten, but about one magnetic run in fifty ended in another state."}, "notes": ["DFT took every step of the relaxation. No distortion of lower symmetry was looked for, except any that an order of spins or orbitals brings, so the crystal may be unstable against one.", "The values with spin–orbit coupling rest on a further run, with no atom moved and the spins started along c. All the others leave it out.", "The hull is built from a list of measured and predicted phases of these elements, in the same method. Most of those were relaxed by a learned potential and then loosely by DFT, which in a few left the potential's cell as it was.", "The energies of the metals with a U, and of O₂, F₂ and Cl₂, each have a shift that is fitted to measured formation enthalpies.", "In our tests on fluorides of Cr and Co, the method favoured the metal's higher valence by about 0.2 eV per metal atom, which bears on the energy above the hull.", "A label such as H1 counts that element's sites, in the structure's order.", "Our list of phases has no other structure of this formula, so none was compared.", "In our tests on five chlorides and bromides, the gap in r²SCAN with a U was up to 1.5 eV too narrow. We have tested no fluoride, whose gap may be several eV too narrow.", "r²SCAN+U+rVV10 can choose the wrong magnetic order, or give one to a crystal that really has none."], "caution": "Some of these results are doubtful; see the notes after them.", "structure": {"cell": {"a": 5.049, "b": 5.874, "c": 9.14, "alpha": 89.61, "beta": 91.03, "gamma": 91.38}, "sites": [["Mn", "1a", 0, 0, 0], ["Sb", "2i", 0.4814, 0.7346, 0.7381], ["H", "2i", 0.061, 0.7416, 0.2426], ["H", "2i", 0.0243, 0.748, 0.4625], ["F", "2i", 0.087, 0.2511, 0.6229], ["F", "2i", 0.1416, 0.7524, 0.146], ["F", "2i", 0.1695, 0.7434, 0.6185], ["F", "2i", 0.2174, 0.2452, 0.1275], ["F", "2i", 0.3269, 0.9657, 0.8599], ["F", "2i", 0.321, 0.5196, 0.8614], ["F", "2i", 0.3556, 0.4887, 0.3704], ["F", "2i", 0.3594, 0.0305, 0.37]], "relaxed_in": "r²SCAN+U+rVV10 (U = 1.7 eV on Mn)", "before_relaxation": {"source": "a guess, made by putting other elements into another crystal's structure, and relaxing or resizing it with learned potentials", "space_group": "P-1", "cell": {"a": 5.388, "b": 6.511, "c": 9.287, "alpha": 92.31, "beta": 92.67, "gamma": 92.89}, "sites": [["Mn", "1a", 0, 0, 0], ["Sb", "2i", 0.4675, 0.73, 0.7471], ["H", "2i", 0.0569, 0.7731, 0.2471], ["H", "2i", 0.0623, 0.7401, 0.4676], ["F", "2i", 0.0424, 0.2307, 0.6152], ["F", "2i", 0.1086, 0.7781, 0.1465], ["F", "2i", 0.1838, 0.7028, 0.6147], ["F", "2i", 0.2593, 0.2143, 0.1109], ["F", "2i", 0.2864, 0.9251, 0.8612], ["F", "2i", 0.3327, 0.527, 0.8609], ["F", "2i", 0.3504, 0.4601, 0.354], ["F", "2i", 0.4046, 0.0469, 0.3522]]}}, "values": {"formation_energy_eV_per_atom": -2.27, "energy_above_hull_meV_per_atom": 0, "band_gap_eV": 3.53, "gap_is_direct": false, "least_direct_gap_eV": 3.56, "density_g_per_cm3": 3.72, "volume_Å3_per_atom": 11.78, "magnetic_order": "ferromagnetic", "kind_of_order_is_decided_in_this_method": false, "net_moment_μB_per_formula_unit": 5.0, "formation_energy_with_spin_orbit_eV_per_atom": -2.266, "band_gap_with_spin_orbit_eV": 3.53, "dimensions_of_bonding": 1, "is_polar": false, "nearest_neighbours_Å": {"H–F": 0.95, "Sb–F": 1.87, "Mn–F": 2.1}, "neighbours": {"Mn": "6 F (2 at 2.10, 2 at 2.12 and 2 at 2.13 Å) [MnF₆ octahedron]", "Sb": "6 F at 1.87 to 1.95 Å [SbF₆ octahedron, angles 86 to 95°]", "H1": "1 F at 0.98 Å, facing 1 F at 1.45 Å (F–H···F 172°)", "H2": "1 F at 0.95 Å, facing 1 F at 1.59 Å (F–H···F 171°)", "F1": "1 H at 0.95 Å", "F2": "1 H at 0.98 Å and 1 Mn at 2.10 Å", "F3": "1 H at 1.59 Å (bonded to another atom) and 1 Sb at 1.90 Å", "F4 and F5": "1 Sb at 1.94 to 1.95 Å and 1 Mn at 2.12 to 2.13 Å (Sb–F–Mn 139 to 140°)", "F6, F7 and F8": "1 Sb at 1.87 Å"}, "shortest_distances_of_other_pairs_Å": {"Mn–Sb": 3.81}, "lowest_mixture_of_other_formulas": [{"formula": "MnSb2F12", "space_group": "P-1", "share_of_atoms": 0.652, "formation_energy_eV_per_atom": -2.592, "structure_is_from": "Alexandria"}, {"formula": "HF", "space_group": "Cmc2_1", "share_of_atoms": 0.348, "formation_energy_eV_per_atom": -1.664, "structure_is_from": "our own calculations"}], "energy_above_that_mixture_meV_per_atom": -1}, "notes_on_the_results": {"notes": ["Another state ties with parallel spins, which are shown by convention.", "The lowest orders that were compared lie within 1 meV per magnetic atom of each other, so in this method the crystal would order only below about 10 K, if at all, unless other pairs of spins couple more strongly.", "Through its 6 F, Mn shares corners with 4 Sb. Through its 6 F, Sb shares corners with 2 Mn.", "The strongest bonds, judged by their lengths, form chains and separate HF groups, and the shortest contact between those is H–F at 1.45 Å. Between atoms other than H it is F–F at 2.43 Å.", "The formation energy is relative to Mn's fitted energy, rhombohedral Sb, H₂ molecules and F₂'s fitted energy.", "The magnetic order is undecided, since the lowest states are too close to rank with confidence.", "The gap depends on the order: in r²SCAN+U+rVV10 and on the same k-points, another state, with opposed spins and no net moment, has a gap that is 0.06 eV wider.", "Occupations of the d shells' natural orbitals, out of 1 for each spin, with U = 1.7 eV on Mn: Mn, majority 1.00 × 3, 0.99 × 2 and minority 0.07, 0.06, 0.02 × 3.", "The band gap is indirect, from the zone-boundary point k = (0.5, 0, −0.5) to Γ. Both edges of the gap belong to the majority spin. The least direct gap within one spin lies at Γ. Here k is in the reciprocal axes of the conventional cell."]}, "run_times": {"relaxation_and_ground_state": ["The learned potential PET-OMat, first guess at the structure, which DFT may not use (23 atoms): 17 s on 4 vCPUs (AMD EPYC).", "r²SCAN+U+rVV10 single point, 30 runs (spin-polarised): from 3 s (23 atoms, 24 k-points, light settings) to 31 s (46 atoms, 30 k-points, light settings) on 16 vCPUs, summing to 5.2 min.", "r²SCAN+U+rVV10 relaxation, 11 runs (spin-polarised): from 4 s (23 atoms, 24 k-points, 2 steps) to 85 s (46 atoms, 80 k-points, 2 steps) on 16 vCPUs, summing to 7.2 min.", "r²SCAN+U+rVV10 single point with band energies, 3 runs (23 atoms, spin-polarised): from 6 s (24 k-points, bands at 17 k-points) to 1.9 min (160 k-points, bands at 141 k-points) on 16 vCPUs, summing to 2.6 min.", "r²SCAN+U+rVV10+SOC single point with band energies (23 atoms, 24 k-points, bands at 17 k-points): 13 s on 16 vCPUs (AMD EPYC).", "Together these used 4.1 vCPU-hours."]}}